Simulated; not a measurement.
{"formula": "YMgRhAu", "space_group": "F-43m", "property": "Mössbauer parameters", "of": {"nucleus": "197Au"}, "method": {"name": "r²SCAN", "program": "dft", "known_error": "In our tests on ten salts, and no alloy, its splittings missed the measured ones by 0.4 mm/s on average, and by as much where they were small."}, "notes": ["The parameters are for atoms at rest. They are calculated with harder PAW data than usual. Velocities are for the γ ray of 77.3 keV.", "The line was fitted to shifts from −1.47 to +2.45 mm/s, so one outside that range may be further off.", "The values leave out spin–orbit coupling."], "values": {"sites": {"Au": {"isomer_shift_mm_per_s": null, "quadrupole_splitting_mm_per_s": 0}}}, "structure": {"cell": {"a": 6.728}, "sites": [["Y", "4a", 0, 0, 0], ["Mg", "4b", 0.5, 0.5, 0.5], ["Rh", "4c", 0.25, 0.25, 0.25], ["Au", "4d", 0.75, 0.75, 0.75]], "relaxed_in": "r²SCAN", "starting_structure": "a calculated one from the Alexandria database"}, "ground_state": {"method": "r²SCAN", "program": "dft", "energy_above_hull_meV_per_atom": 78, "magnetic_order": "none"}, "notes_on_the_results": {"notes": ["At Au the isomer shift comes out as +5.53 mm/s.", "By Löwdin's projections, Au's d orbitals hold 9.65 electrons. These counts move charge from anions to cations, so they compare only between sites with like neighbours, and to about 0.03 electron.", "The isomer shift is against a source in Pt, from the density at the nucleus by a straight line that is fitted to the measured shifts of 12 sites. It misses those by nearly a fifth of their range, so the shift isn't given as a value."]}, "run_times": {"this_property": ["r²SCAN single point with electric field gradients, 2 runs (4 atoms, 800 eV cutoff): 29 s (17×17×17 k-mesh) and 68 s (24×24×24 k-mesh) on 4 vCPUs (Intel Xeon).", "r²SCAN single point (4 atoms, 14×14×14 k-mesh): 14 s on 4 vCPUs (Intel Xeon).", "Together these used 7.4 vCPU-minutes."]}}